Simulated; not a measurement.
{"formula": "CdPoI6", "space_group": "C2/m", "property": "relaxed structure and formation energy", "method": {"name": "r²SCAN+rVV10", "program": "our DFT code", "known_error": "On crystals of molecules or chains in our tests, it missed measured formation enthalpies by 0.07 eV per atom and volumes by 3% on average."}, "notes": ["A learned potential took the relaxation's first steps, and DFT finished it. No distortion of lower symmetry was looked for, except any that an order of spins or orbitals brings, so the crystal may be unstable against one.", "The values with spin–orbit coupling rest on a further run, with no atom moved. All the others leave it out. In our tests on six compounds, our DFT code and VASP differed by 0.01 eV per atom on average in the coupling's effect on the formation energy.", "The hull is built from a list of measured and predicted phases of these elements, in the same method. Most of those were relaxed by a learned potential and then loosely by DFT, which in a few left the potential's cell as it was.", "Without spin–orbit coupling, which lowers free atoms of Tl, Pb, Bi and Po, the cohesive energy is too high.", "The density takes Po's mass number as 209.", "A label such as I1 counts that element's sites, in the structure's order.", "Nearly all the compounds of Po from which the hull is built are copies of like elements' compounds, so a missing competing phase is likelier than usual.", "Polonium has no stable isotope, so this crystal is radioactive.", "Without spin–orbit coupling, the gap in r²SCAN+rVV10 of a compound of Pb, Bi or Po can be far wider than the real one, as it is in PbTe and Bi₂Te₃.", "With spin–orbit coupling a gap in r²SCAN+rVV10 is usually too narrow, so it needn't be nearer the real one than the gap without."], "structure": {"cell": {"a": 7.257, "b": 12.571, "c": 7.29, "beta": 90.43}, "sites": [["Cd", "2a", 0, 0, 0], ["Po", "2c", 0, 0, 0.5], ["I", "4i", 0.3304, 0, 0.7525], ["I", "8j", 0.1648, 0.1651, 0.2509]], "relaxed_in": "r²SCAN+rVV10", "before_relaxation": {"source": "a guess, made by putting other elements into another crystal's structure, with its cell estimated from like compounds, by learned potentials and a fit to DFT's volumes", "space_group": "C2/m", "cell": {"a": 7.45, "b": 12.916, "c": 7.442, "beta": 90.95}, "sites": [["Cd", "2a", 0, 0, 0], ["Po", "2c", 0, 0, 0.5], ["I", "4i", 0.3198, 0, 0.7553], ["I", "8j", 0.1579, 0.1598, 0.2522]]}}, "values": {"formation_energy_eV_per_atom": -0.376, "energy_above_hull_meV_per_atom": 34, "cohesive_energy_eV_per_atom": 1.94, "band_gap_eV": 1.8, "gap_is_direct": false, "least_direct_gap_eV": 1.97, "density_g_per_cm3": 5.41, "volume_Å3_per_atom": 41.56, "magnetic_order": "none", "formation_energy_with_spin_orbit_eV_per_atom": -0.325, "band_gap_with_spin_orbit_eV": 0.72, "least_direct_gap_with_spin_orbit_eV": 0.75, "dimensions_of_bonding": 1, "is_polar": false, "nearest_neighbours_Å": {"Cd–I": 3.01, "Po–I": 3.01}, "neighbours": {"Cd": "6 I at 3.01 Å [CdI₆ octahedron]", "Po": "6 I at 3.01 Å [PoI₆ octahedron]", "I1": "1 Po at 3.01 Å and 1 Cd at 3.01 Å (Po–I–Cd 74°)", "I2": "1 Cd at 3.01 Å and 1 Po at 3.01 Å (Cd–I–Po 75°)"}, "shortest_distances_of_other_pairs_Å": {"Cd–Po": 3.64}, "lowest_mixture_of_other_formulas": [{"formula": "PoI4", "space_group": "C2/c", "share_of_atoms": 0.625, "formation_energy_eV_per_atom": -0.23, "structure_is_by_analogy": true}, {"formula": "CdI2", "space_group": "P6_3mc", "share_of_atoms": 0.375, "formation_energy_eV_per_atom": -0.71, "structure_is_from": "the Materials Project"}], "energy_above_that_mixture_meV_per_atom": 34}, "notes_on_the_results": {"notes": ["The crystal's structure is within 0.1 Å of space group P-31m.", "Through its 6 I, Cd shares faces with 2 Po. Through its 6 I, Po shares faces with 2 Cd.", "The strongest bonds, judged by their lengths, form chains, and the shortest contact between those is I–I at 4.21 Å.", "The formation energy is relative to hcp Cd, simple cubic Po and solid I₂.", "No moments survive from a start with parallel spins.", "The band gap is indirect, from a point near k = (0.33, 1, 0) to the zone-boundary point k = (0, 0, 0.5). The least direct gap lies at the zone-boundary point k = (0, 0, 0.5). Here k is in the reciprocal axes of the conventional cell."]}, "run_times": {"relaxation_and_ground_state": ["The learned potential PET-MAD, first guess at the structure, which DFT may not use (8 atoms): 11 s on 4 vCPUs (Intel Xeon).", "Our DFT code, r²SCAN+rVV10 single point, 2 runs (8 atoms, 3×3×3 k-mesh): 26 s and 33 s (spin-polarised) on 4 vCPUs.", "Our DFT code, r²SCAN+rVV10 relaxation (8 atoms, 3×3×3 k-mesh, 14 steps): 5.3 min on 4 vCPUs (Intel Xeon).", "Our DFT code, r²SCAN+rVV10 relaxation (8 atoms, 5×5×5 k-mesh, 17 steps): 3.4 min on 16 vCPUs (Intel Xeon).", "Our DFT code, r²SCAN+rVV10 single point with band energies, 2 runs (8 atoms, 36 k-points): 12 s (bands at 63 k-points) and 13 s (bands at 77 k-points) on 16 vCPUs (Intel Xeon).", "Our DFT code, r²SCAN+rVV10+SOC single point with band energies, 2 runs (8 atoms, 3×3×3 k-mesh): 56 s (bands at 11 k-points) and 5.7 min (with a search for the band edges over many further k-points) on 16 vCPUs (Intel Xeon).", "Together these used 3.2 vCPU-hours."]}}